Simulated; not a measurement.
{"conductor": "NiAl (CsCl type)", "boundary": "Σ5 (310)[001] symmetric tilt boundary", "disorientation_deg": 36.9, "guest": "Zn in place of Al", "series": ["The resistance that guests add to the Σ5 (310)[001] symmetric tilt boundary of NiAl (CsCl type)", "The resistance that Zn adds to conductors' grain boundaries"], "method": "Landauer transmission at zero bias between two semi-infinite perfect crystals, from plane-wave PAW DFT in our DFT code, in r²SCAN, PBEsol and LAK (the meta-GGA of Lebeda, Aschebrock and Kümmel), all on one structure. The junction's potential comes from a slab of 110 atoms, with about 15 Å or more of each crystal, k-points that span 38 Å or more, a Gaussian smearing of 0.1 eV and no search for lower electronic states. Each crystal's potential comes from a bulk run of its own. The plane waves fade out smoothly around 480 eV in r²SCAN, 360 eV in PBEsol and 570 eV in LAK. The conductance per area, G, is averaged over the electrons' energies at 300 K, with the atoms at rest, and is summed over 1,041 inequivalent k-points in r²SCAN, which the program refined. With G₁ and G₂ the perfect crystals' ballistic conductances, the specific resistance is 1/G − (1/G₁ + 1/G₂)/2, a formula that takes the arriving electrons' directions to be randomised. 1 fΩ m² is 10⁻¹⁵ Ω m². Those sizes and methods are of the cell with 3.86 guests per nm². The clean boundary has the same cutoffs, in its own repeat.", "structure_found_by": "The clean boundary is flat, ordered and at 0 K. 664 trials on interatomic potentials, ranked by the learned potential PET-MAD, proposed its forms, at the crystal's own composition. r²SCAN relaxed the best in a periodic bicrystal, whose boundaries are about 13 Å apart, and this is the lowest that ended soundly, or the simplest that ties with it. It was then set between two perfect crystals at r²SCAN's lattice, which were held at the offset of that bicrystal's grains, and r²SCAN relaxed the 19 Å between them again, in a slab with about 7 Å or more of each. At 1.29 guests per nm², a learned potential proposed the guest's sites, r²SCAN relaxed 4 of them, and the lowest sound one was taken. Each denser cell starts from that site in a smaller repeat, with no new search, so it needn't be the lowest form at its coverage, and whether it would form wasn't calculated. Every cell was relaxed as a bicrystal with guests at one of its two boundaries, whose grains could part and slide, and then between perfect crystals as the clean one was. The guests are an ordered array, and not a random one. The dilute guest had no moment over 0.1 μB, so no cell has spin.", "tests": "On 15 ordered grain boundaries in 11 conductors, 25 Å of each crystal in the slab changed the resistance by at most 0.5%. Relaxing a region about 10 Å thicker around each of those boundaries changed its resistance by at most 2%. As a second code, SIESTA with TBtrans repeated 200 of our smaller ordered boundaries in PBEsol, on the same structures and by the same formula. Of those, 95 had a guest, and 183 were drawn at random. It gave no result on 2 more. Our DFT code's whole resistance differed from SIESTA's by a median 1.3%, and by at most 20%. In seven null tests, in which the guest was the host's own atom in a shaken supercell, the resistance came within 1.5% of the clean boundary's, and our margin for a real change is twice that. Without the refined run, what the guests add in the main method moved by a median 0.2% of the clean boundary's resistance, and by at most 3%, in 51 cells of 19 cases. A null test at copper's coherent twin was then 3.6% off, so without that run the margin is 7% at a boundary that reflects under a tenth.", "lab_check": "We found no usable measurement of what a known amount of an impurity adds to a boundary's resistance. On elemental metals' clean boundaries this method missed its lab check, as in earlier studies, since real polycrystals resisted up to several times as much.", "the_dilute_site": {"about": "In r²SCAN, PBEsol and RPBE, on r²SCAN's structures, scaled to each method's lattice, at a fixed length and at 0 K. A negative energy favours the boundary over the guest's lowest such site in the bulk. In 20 tests, twice the area moved such an energy by about 0.04 eV on average (3 to 6% of the mean size), and by 0.2 eV at most. The lab check above isn't of these energies.", "sort": "in place of Al", "distance_from_the_boundary's_plane_A": 1.26, "segregation_energy_eV": {"r²SCAN": -0.33, "PBEsol": -0.31, "RPBE": -0.29}}, "by_coverage": [{"guests_per_nm2": 1.29, "guests'_spacing_along_their_rows_and_between_those_A": [8.6, 9.0], "doubts": ["Some of these results are doubtful; see the notes after them."], "results": {"r²SCAN": {"specific_resistance_fOhm_m2": 0.553, "conductance_per_fOhm_m2": 0.6445, "perfect_crystal's_ballistic_conductance_per_fOhm_m2": 1.0, "percent_of_channels_reflected": 35.6, "program's_estimate_of_the_k_sum's_error_in_the_conductance_percent": 0.8}, "PBEsol": {"specific_resistance_fOhm_m2": 0.539, "conductance_per_fOhm_m2": 0.6526, "perfect_crystal's_ballistic_conductance_per_fOhm_m2": 1.01, "percent_of_channels_reflected": 35.2, "program's_estimate_of_the_k_sum's_error_in_the_conductance_percent": 0.8}, "LAK": {"specific_resistance_fOhm_m2": 0.57, "conductance_per_fOhm_m2": 0.6361, "perfect_crystal's_ballistic_conductance_per_fOhm_m2": 0.998, "percent_of_channels_reflected": 36.2, "program's_estimate_of_the_k_sum's_error_in_the_conductance_percent": 0.8}}, "clean_boundary's_specific_resistance_fOhm_m2": {"r²SCAN": 0.575, "PBEsol": 0.556, "LAK": 0.595}, "added_resistance_fOhm_m2": {"r²SCAN": -0.022, "PBEsol": -0.017, "LAK": -0.025}, "added_as_percent_of_the_clean": {"r²SCAN": -4, "PBEsol": -3, "LAK": -4}, "agreement": "All 3 methods with a value have it lower the resistance, by 3% to 4%.", "in_r²SCAN": {"guest's_neighbours_within_1.25_times_its_shortest_bonds_A": {"Ni": [2.45, 2.45, 2.5, 2.5, 2.6, 2.6], "Al": [2.47, 2.7, 2.73, 2.85, 2.85, 2.99]}, "widening_over_the_clean_boundary_A": -0.02, "grains'_slide_from_the_start_A": 0.01, "largest_change_in_a_distance_under_3.5_A_from_the_start_A": 0.01, "guest's_Bader_charge_e": "left out, as the program doubted its basins"}, "notes_on_the_results": {"doubts": ["In r²SCAN and PBEsol and LAK this cell or the clean one lacks the second, refined self-consistent run, so their difference is less sure."]}}, {"guests_per_nm2": 3.86, "guests'_spacing_along_their_rows_and_between_those_A": [2.9, 9.0], "doubts": ["Some of these results are doubtful; see the notes after them."], "results": {"r²SCAN": {"specific_resistance_fOhm_m2": 0.54, "conductance_per_fOhm_m2": 0.6499, "perfect_crystal's_ballistic_conductance_per_fOhm_m2": 1.0, "percent_of_channels_reflected": 35.1, "program's_estimate_of_the_k_sum's_error_in_the_conductance_percent": 0.6}, "PBEsol": {"specific_resistance_fOhm_m2": 0.531, "conductance_per_fOhm_m2": 0.6554, "perfect_crystal's_ballistic_conductance_per_fOhm_m2": 1.01, "percent_of_channels_reflected": 34.8, "program's_estimate_of_the_k_sum's_error_in_the_conductance_percent": 0.7}, "LAK": {"specific_resistance_fOhm_m2": 0.549, "conductance_per_fOhm_m2": 0.6447, "perfect_crystal's_ballistic_conductance_per_fOhm_m2": 0.998, "percent_of_channels_reflected": 35.4, "program's_estimate_of_the_k_sum's_error_in_the_conductance_percent": 0.6}}, "clean_boundary's_specific_resistance_fOhm_m2": {"r²SCAN": 0.575, "PBEsol": 0.556, "LAK": 0.595}, "added_resistance_fOhm_m2": {"r²SCAN": -0.035, "PBEsol": -0.025, "LAK": -0.046}, "added_as_percent_of_the_clean": {"r²SCAN": -6, "PBEsol": -4, "LAK": -8}, "agreement": "All 3 methods with a value have it lower the resistance, by 4% to 8%.", "in_r²SCAN": {"guest's_neighbours_within_1.25_times_its_shortest_bonds_A": {"Ni": [2.45, 2.45, 2.5, 2.5, 2.6, 2.6], "Al": [2.46, 2.69, 2.72, 3.0], "Zn": [2.86, 2.86]}, "widening_over_the_clean_boundary_A": -0.04, "grains'_slide_from_the_start_A": 0.03, "largest_change_in_a_distance_under_3.5_A_from_the_start_A": 0.06, "guest's_Bader_charge_e": -0.17}, "notes_on_the_results": {"doubts": ["In r²SCAN and PBEsol and LAK this cell or the clean one lacks the second, refined self-consistent run, so their difference is less sure."]}}], "the_boundary": {"about": "In r²SCAN, for the clean boundary in the periodic bicrystal. A bond joins unlike atoms within 3.1 Å. An atom is disturbed if its neighbours lie, as a root mean square, over a tenth of the shortest bond from their places in either grain.", "lattice_constants_A": [2.864, 2.864, 2.864], "energy_J_m2": 1.22, "excess_volume_A3_per_A2": 0.39, "repeat's_area_A2": 25.9, "the_boundary's_plane_is": "a mirror", "disturbed_atoms_per_nm2": 38.6, "net_bonds_missing_per_nm2": 15.4, "shortest_distances_A": {"bicrystal": {"Al–Al": 2.55, "Al–Ni": 2.41, "Ni–Ni": 2.36}, "bulk": {"Al–Al": 2.86, "Al–Ni": 2.48, "Ni–Ni": 2.86}}}, "structure_at_3.86_guests_per_nm2": {"guest's_place_among_the_atoms_between_counted_from_0": 18, "repeat_in_the_plane_A": [[2.8638, 0.0, 0.0], [0.0, 9.056, 0.0]], "lower_crystal": {"fills_the_heights_below_A": 3.37, "vectors_A": [[2.8638, 0.0, 0.0], [0.0, 9.056, 0.0], [0.0, -2.7168, 0.9056]], "atoms_A": [["Ni", 0.001, -0.007, 6.54], ["Al", 1.433, -0.913, 8.351]]}, "atoms_between_A": [["Al", 1.433, 3.612, 3.832], ["Ni", 0.001, 8.144, 3.806], ["Al", 1.433, 0.903, 4.729], ["Ni", 0.001, 5.43, 4.73], ["Al", 1.433, 7.249, 5.627], ["Ni", 0.001, 2.707, 5.656], ["Ni", 0.001, 0.013, 6.543], ["Al", 1.433, 4.523, 6.543], ["Ni", 0.001, 6.335, 7.434], ["Al", 1.433, 1.802, 7.472], ["Al", 1.433, 8.165, 8.322], ["Ni", 0.001, 3.616, 8.353], ["Al", 1.432, 5.424, 9.274], ["Ni", 0.001, 0.883, 9.321], ["Ni", 0.001, 7.303, 10.048], ["Al", 1.432, 2.71, 10.168], ["Ni", 0.001, 4.443, 11.093], ["Al", 1.432, 9.015, 11.207], ["Zn", 1.432, 6.362, 11.796], ["Ni", 0.001, 1.815, 11.886], ["Al", 1.432, 3.638, 13.053], ["Ni", 0.0, 8.106, 13.093], ["Ni", 0.0, 1.865, 14.245], ["Al", 1.432, 6.357, 14.259], ["Al", 1.432, 0.011, 14.91], ["Ni", 0.0, 4.502, 15.021], ["Al", 1.432, 2.74, 15.96], ["Ni", 0.0, 7.289, 15.979], ["Ni", 0.0, 0.904, 16.795], ["Al", 1.432, 5.444, 16.859], ["Al", 1.432, 8.175, 17.756], ["Ni", 0.0, 3.643, 17.765], ["Al", 1.431, 1.821, 18.639], ["Ni", 0.0, 6.364, 18.672], ["Ni", 0.0, 0.024, 19.547], ["Al", 1.431, 4.548, 19.574], ["Al", 1.431, 7.27, 20.477], ["Ni", 0.0, 2.727, 20.454], ["Al", 1.431, 0.92, 21.371], ["Ni", 0.0, 5.452, 21.385], ["Al", 1.431, 3.633, 22.276], ["Ni", 0.0, 8.165, 22.298]], "upper_crystal": {"fills_the_heights_above_A": 22.735, "vectors_A": [[-2.8638, 0.0, 0.0], [0.0, -9.056, 0.0], [0.0, 2.7168, 0.9056]], "atoms_A": [["Ni", 2.863, 3.638, 17.755], ["Al", 1.431, 4.543, 19.566]]}}, "run_times": ["r²SCAN relaxation between two leads, in our DFT code (74 atoms): 13 s on one H200.", "r²SCAN relaxation of a bicrystal and its third vector, in our DFT code (168 atoms): 96 s on 32 vCPUs (AMD EPYC).", "r²SCAN relaxation of a bicrystal and its third vector, in our DFT code (168 atoms): 9 s on one H200.", "r²SCAN relaxation between two leads, in our DFT code, 2 runs (74 to 222 atoms): 70 to 479 s each on 32 vCPUs (AMD EPYC 9755, Intel Xeon).", "r²SCAN transmission in our DFT code (330 atoms): 423 s on one H100.", "PBEsol transmission in our DFT code (330 atoms): 342 s on one H100.", "LAK transmission in our DFT code (330 atoms): 514 s on one H100.", "r²SCAN transmission in our DFT code, 2 runs (110 atoms): 701 to 778 s each on 32 vCPUs (AMD EPYC, Intel Xeon).", "PBEsol transmission in our DFT code, 2 runs (110 atoms): 634 to 833 s each on 32 vCPUs (Intel Xeon).", "LAK transmission in our DFT code, 2 runs (110 atoms): 536 to 2,095 s each on 32 vCPUs (AMD EPYC, AMD EPYC 9755).", "r²SCAN relaxation of a bicrystal and its third vector, in our DFT code, 2 runs (56 atoms): 21 to 146 s each on 16 vCPUs (AMD EPYC, Intel Xeon Platinum 8259CL)."]}